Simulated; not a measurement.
{"material": "amorphous SiO₂/largely crystalline HfO₂ with an oxide layer of Ho, at 10.9×10¹⁴ cations/cm²", "family": "thinner and thicker dipole layers between amorphous silica and largely crystalline hafnia", "design": {"dopant": "Ho", "codopant": null, "share": 50, "cations": 12}, "added_cations_1e14_per_cm2": {"Ho": 10.88}, "method": "Learned potentials made this structure. NEP89 quenched the two films, and PET-MAD relaxed them, and then, with every mass set to 25 u, melted the middle of the stack at 5000 K, held it at 3200 K for 4.5 ps, cooled it to 1400 K in 9 ps and then to 100 K, and relaxed it. r²SCAN in our DFT code at 500 eV (PAW, Γ point, dipole correction) then relaxed it for up to 12 steps, towards 0.12 eV/Å. Atoms tagged 0 stayed where the potentials put them, and those tagged 2 moved as one body. The undoped stacks' and crystalline oxides' values were calculated beforehand in our DFT code, with the same PAW files. A threshold shift is the vacuum step of a blank, which is the same stack with a layer of HfO₂, less this stack's. The learned potential is poor for open 4f shells, so it melted Y in place of Ho, and only the DFT relaxation tells the two apart. There Ho is trivalent, with its 4f electrons held in the core, so their levels are left out of the gap. The blank's layer has as many cations as this one. What HSE06 adds to the blank is taken from a blank with eight. No cell was tested for whether bonds still join the silica to the hafnia.", "check_against_measurements": "At this dose the method failed its check. With La, Al and Y, mean shifts from the blank were 0.37 V off, where predicting no shift gives 0.29, though the three came out in the measured order. From the stack with no layer, which wasn't the check's zero, they were 0.20 V off. The measured values were interpolated or scaled from other doses, and the other elements and quantities are unchecked at this one. No measured shift was compared for Ho.", "limits": "There is no silicon channel, gate metal or fixed charge, and the layer was put at the interface by hand. The potentials have no explicit long-range electrostatics. PET-MAD's energies favour large dipoles more than r²SCAN's do, so it probably exaggerates differences between layers. The slab's free faces can set its gap. The melt's height is fixed by an assumed volume for each oxide, which the added thickness mostly repeats.", "note": "This is one small glass. Its step scatters from glass to glass by 0.6 to 1.2 V, depending on the layer, so only the mean of many is a prediction. A state's shares are as our DFT code divides it among the atoms, and another division would give other shares.", "caution": "Some of these results are doubtful; see the notes after them.", "zero_of_the_shifts": "The blank only adds HfO₂ to HfO₂, which should shift nothing, yet its vacuum step lies 0.41 ± 0.05 V from that of the stack with no layer, for an unknown cause. So the zero of these shifts is unsure by about that much, and those from the blank were mostly more negative than the measured ones.", "threshold_shift_of_all_cells_V": {"mean": -0.715, "standard_error": 0.075, "cells": 128, "mean_from_the_stack_with_no_layer": -0.305}, "r2SCAN": {"vacuum_step_hafnia_less_silica_eV": -0.516, "slab_gap_eV": 4.261, "highest_filled_state_shares": {"O": 0.95, "Si": 0.0, "Hf": 0.03, "Ho": 0.02}, "lowest_empty_state_shares": {"O": 0.41, "Si": 0.0, "Hf": 0.58, "Ho": 0.01}, "threshold_shift_V": -0.595, "largest_force_left_eV_per_angstrom": 0.19, "dopants": {"Ho": {"effective_coordination_number": 5.53, "oxygen_bond_angstrom": 2.268, "share_of_its_oxygens_on_Si": 0.49, "share_of_its_oxygens_on_Hf": 0.56}}, "Si_O_Si_bridges": 37, "oxygens_on_one_Si": 21, "O_O_bonds": 0}, "structure_from_the_learned_potentials": {"cell_angstrom": [10.5, 10.5, 31.0], "elements": "O O O Si O Si Si Si O O O O O O Si O Si Si O O O O O O Si O Si O O Si Si Si O Si O O O Si Si O O O O O O O O Si O O O Si O Si O O O O O O Si O Si O Si O Si O Si O Si O O O O O O O Hf O O O O O O Hf Hf Hf O Hf O Hf O O Hf O O O O O O O O O O Hf O O Hf O O O O Hf O Hf Hf O O O O Hf O Hf O O Hf O O O Hf Hf O O Hf Hf Hf Hf O Hf Hf O O Hf Ho O Ho O O Ho O O O O O O Ho Ho Ho Ho O Ho O O O Ho O Ho O Ho O O Ho O", "tags": "101000111111111001111000110001010101111100111011101011100000001001110000112112112122122211111222121211211222112211112222212112211111212222212221111111111111111111111111111111", "positions_angstrom": [[5.984, 4.402, 12.652], [4.009, 0.845, 6.002], [4.102, 2.577, 16.722], [4.506, 9.771, 6.116], [3.148, 3.468, 6.469], [2.521, 4.906, 7.065], [3.486, 4.801, 10.035], [8.321, 3.074, 9.242], [5.675, 4.407, 17.816], [0.027, 4.302, 12.316], [0.651, 8.525, 14.981], [10.033, 8.671, 10.733], [2.044, 4.683, 10.719], [0.022, 6.185, 10.277], [6.11, 3.316, 13.876], [4.399, 2.02, 8.362], [7.486, 9.611, 6.308], [5.4, 2.55, 9.486], [3.414, 5.164, 16.447], [5.91, 1.254, 10.327], [0.519, 5.683, 15.92], [7.993, 0.663, 6.166], [10.472, 0.589, 6.551], [8.596, 8.468, 5.894], [6.955, 0.19, 10.922], [6.718, 3.286, 8.882], [9.773, 7.464, 6.449], [3.448, 8.718, 5.405], [9.188, 4.302, 8.579], [4.636, 4.106, 16.547], [3.411, 1.947, 7.064], [5.169, 5.787, 12.298], [0.634, 7.739, 5.56], [0.241, 1.803, 15.642], [2.069, 1.305, 7.722], [5.133, 10.179, 15.856], [7.908, 8.124, 17.098], [10.194, 4.484, 16.634], [0.83, 5.452, 11.54], [8.298, 10.484, 10.067], [2.666, 6.396, 6.357], [0.243, 10.16, 8.947], [8.126, 7.234, 9.843], [4.389, 3.472, 10.325], [1.791, 2.277, 15.576], [9.349, 5.873, 6.377], [6.181, 9.246, 10.327], [2.138, 9.122, 15.107], [1.319, 6.549, 12.619], [8.902, 1.745, 8.445], [5.717, 4.101, 15.285], [9.834, 4.478, 7.09], [6.357, 6.895, 11.83], [9.879, 10.276, 10.286], [10.34, 0.612, 11.572], [1.863, 9.152, 7.245], [10.144, 7.732, 8.026], [6.03, 9.548, 5.535], [9.42, 3.087, 6.285], [0.948, 4.583, 7.239], [9.185, 1.55, 6.845], [3.348, 5.159, 8.422], [6.636, 7.459, 10.376], [7.209, 9.273, 7.871], [2.166, 7.961, 6.131], [7.17, 0.102, 12.461], [9.748, 7.425, 9.65], [8.456, 2.841, 10.792], [1.078, 0.036, 7.607], [4.611, 9.432, 7.714], [5.838, 8.989, 8.669], [5.655, 7.423, 9.057], [5.983, 6.056, 19.914], [3.141, 0.66, 21.352], [1.717, 4.304, 25.542], [5.992, 0.875, 18.386], [3.055, 8.063, 18.654], [4.156, 0.795, 25.592], [3.883, 9.29, 17.294], [8.333, 0.765, 21.617], [1.752, 2.558, 23.586], [9.89, 3.209, 15.641], [1.716, 0.804, 25.539], [6.969, 7.799, 25.543], [3.481, 2.713, 19.761], [5.594, 4.299, 24.069], [0.346, 4.301, 24.067], [8.262, 6.048, 25.167], [0.706, 4.278, 21.842], [4.756, 1.011, 20.022], [5.51, 8.08, 18.016], [2.041, 6.004, 21.487], [5.877, 7.734, 21.904], [4.159, 4.297, 25.593], [5.593, 0.797, 24.07], [9.407, 0.8, 25.595], [3.157, 7.9, 21.412], [1.754, 9.549, 23.585], [5.832, 0.883, 21.882], [9.41, 4.299, 25.592], [8.657, 9.351, 14.475], [0.66, 0.827, 21.982], [9.725, 2.552, 23.777], [2.993, 7.881, 15.766], [0.633, 7.737, 21.914], [8.26, 9.547, 25.168], [9.73, 9.552, 23.779], [4.477, 2.547, 23.779], [7.174, 9.536, 21.492], [3.226, 4.265, 21.761], [7.004, 6.05, 23.584], [9.728, 6.05, 23.774], [5.657, 9.509, 20.07], [4.678, 4.325, 20.311], [8.433, 7.907, 21.563], [7.356, 2.579, 21.495], [8.259, 2.549, 25.17], [4.479, 9.546, 23.777], [7.005, 9.544, 23.586], [6.968, 4.301, 25.54], [1.718, 7.798, 25.536], [6.942, 9.618, 18.086], [1.755, 6.046, 23.58], [9.98, 7.799, 19.997], [0.88, 2.374, 19.847], [4.479, 6.047, 23.777], [0.343, 0.803, 24.069], [6.019, 2.751, 19.98], [0.653, 9.516, 20.006], [5.884, 4.366, 21.954], [1.91, 9.544, 21.534], [2.054, 2.512, 21.467], [9.41, 7.798, 25.589], [5.145, 2.016, 13.767], [0.346, 7.798, 24.064], [5.597, 7.797, 24.07], [3.01, 6.046, 25.165], [3.009, 2.549, 25.168], [4.159, 7.796, 25.593], [7.361, 6.122, 21.481], [3.01, 9.546, 25.167], [7.002, 2.548, 23.587], [6.966, 0.798, 25.54], [4.6, 7.633, 19.981], [9.962, 4.276, 19.89], [8.578, 6.216, 19.678], [1.807, 6.389, 17.864], [8.701, 4.678, 17.332], [7.894, 0.425, 16.782], [7.031, 0.293, 14.637], [0.715, 4.125, 17.89], [10.273, 1.027, 14.298], [3.445, 0.279, 18.586], [4.36, 5.87, 10.871], [2.324, 10.216, 16.314], [8.553, 2.518, 19.553], [9.87, 0.773, 20.085], [3.59, 1.152, 14.904], [2.15, 2.051, 17.89], [7.216, 2.55, 17.85], [7.582, 2.626, 14.0], [7.216, 6.236, 17.909], [0.097, 1.018, 17.087], [0.036, 7.809, 18.032], [4.222, 6.142, 13.505], [9.665, 9.256, 16.501], [0.783, 6.145, 19.905], [10.321, 9.496, 13.187], [2.5, 9.917, 13.771], [2.332, 6.085, 14.494], [8.367, 9.515, 19.532], [8.396, 4.323, 21.55], [9.418, 2.565, 12.655], [3.403, 5.832, 19.785]]}, "structure_after_r2SCAN": {"cell_angstrom": [10.5, 10.5, 31.0], "elements": "O O O Si O Si Si Si O O O O O O Si O Si Si O O O O O O Si O Si O O Si Si Si O Si O O O Si Si O O O O O O O O Si O O O Si O Si O O O O O O Si O Si O Si O Si O Si O Si O O O O O O O Hf O O O O O O Hf Hf Hf O Hf O Hf O O Hf O O O O O O O O O O Hf O O Hf O O O O Hf O Hf Hf O O O O Hf O Hf O O Hf O O O Hf Hf O O Hf Hf Hf Hf O Hf Hf O O Hf Ho O Ho O O Ho O O O O O O Ho Ho Ho Ho O Ho O O O Ho O Ho O Ho O O Ho O", "tags": "101000111111111001111000110001010101111100111011101011100000001001110000112112112122122211111222121211211222112211112222212112211111212222212221111111111111111111111111111111", "positions_angstrom": [[6.559, 4.544, 12.464], [4.009, 0.845, 6.002], [4.629, 2.724, 16.397], [4.506, 9.771, 6.116], [3.148, 3.468, 6.469], [2.521, 4.906, 7.065], [3.638, 4.843, 10.018], [8.38, 3.066, 9.301], [6.198, 4.537, 17.579], [0.293, 4.468, 12.36], [1.29, 8.518, 14.784], [10.042, 8.668, 10.706], [2.28, 5.044, 10.826], [0.062, 6.205, 10.246], [6.565, 3.422, 13.665], [4.399, 2.02, 8.362], [7.486, 9.611, 6.308], [5.384, 2.521, 9.528], [3.937, 5.317, 16.229], [5.889, 1.221, 10.347], [0.971, 5.761, 15.614], [7.993, 0.663, 6.166], [10.472, 0.589, 6.551], [8.596, 8.468, 5.894], [6.927, 0.162, 10.955], [6.749, 3.267, 9.042], [9.773, 7.464, 6.449], [3.448, 8.718, 5.405], [9.188, 4.302, 8.579], [5.167, 4.257, 16.289], [3.411, 1.947, 7.064], [5.491, 5.739, 12.17], [0.634, 7.739, 5.56], [0.77, 1.837, 15.487], [2.069, 1.305, 7.722], [5.7, 10.361, 15.519], [8.566, 8.244, 16.849], [10.711, 4.557, 16.368], [0.949, 5.675, 11.539], [8.319, 10.542, 10.158], [2.666, 6.396, 6.357], [0.243, 10.16, 8.947], [8.135, 7.226, 9.797], [4.299, 3.388, 10.349], [2.301, 2.342, 15.326], [9.349, 5.873, 6.377], [6.207, 9.249, 10.29], [2.726, 9.253, 14.837], [1.319, 6.938, 12.509], [8.902, 1.745, 8.445], [6.303, 4.257, 15.073], [9.834, 4.478, 7.09], [6.455, 7.079, 11.875], [9.896, 10.287, 10.298], [10.508, 0.566, 11.552], [1.863, 9.152, 7.245], [10.144, 7.732, 8.026], [6.03, 9.548, 5.535], [9.42, 3.087, 6.285], [0.948, 4.583, 7.239], [9.185, 1.55, 6.845], [3.348, 5.159, 8.422], [6.655, 7.484, 10.357], [7.209, 9.273, 7.871], [2.166, 7.961, 6.131], [7.018, -0.044, 12.48], [9.749, 7.426, 9.63], [8.727, 2.849, 10.824], [1.078, 0.036, 7.607], [4.611, 9.432, 7.714], [5.838, 8.989, 8.669], [5.655, 7.423, 9.057], [6.661, 6.226, 19.563], [3.838, 0.806, 20.993], [2.439, 4.468, 25.186], [6.633, 1.012, 18.015], [3.692, 8.208, 18.332], [4.878, 0.959, 25.236], [4.514, 9.436, 16.974], [9.052, 0.929, 21.252], [2.474, 2.722, 23.23], [10.391, 3.234, 15.43], [2.438, 0.968, 25.183], [7.691, 7.963, 25.187], [4.158, 2.86, 19.414], [6.316, 4.462, 23.713], [1.068, 4.465, 23.711], [8.984, 6.211, 24.811], [1.402, 4.441, 21.502], [5.438, 1.164, 19.668], [6.147, 8.241, 17.691], [2.739, 6.158, 21.143], [6.569, 7.891, 21.548], [4.881, 4.461, 25.237], [6.315, 0.96, 23.714], [10.129, 0.964, 25.239], [3.839, 8.065, 21.067], [2.476, 9.713, 23.229], [6.543, 1.053, 21.52], [10.132, 4.463, 25.237], [9.229, 9.287, 14.201], [1.357, 0.984, 21.616], [10.447, 2.716, 23.421], [3.658, 8.03, 15.417], [1.325, 7.903, 21.563], [8.982, 9.711, 24.812], [10.452, 9.716, 23.423], [5.199, 2.711, 23.424], [7.9, 9.701, 21.155], [3.923, 4.425, 21.397], [7.726, 6.214, 23.228], [10.45, 6.214, 23.418], [6.367, 9.665, 19.737], [5.369, 4.478, 19.926], [9.127, 8.048, 21.245], [8.053, 2.727, 21.137], [8.981, 2.713, 24.814], [5.201, 9.71, 23.421], [7.727, 9.708, 23.23], [7.69, 4.465, 25.184], [2.44, 7.962, 25.18], [7.615, 9.744, 17.834], [2.477, 6.21, 23.225], [10.656, 7.954, 19.673], [1.554, 2.553, 19.527], [5.201, 6.211, 23.421], [1.065, 0.967, 23.714], [6.714, 2.896, 19.61], [1.323, 9.671, 19.655], [6.578, 4.524, 21.58], [2.583, 9.713, 21.176], [2.753, 2.668, 21.12], [10.132, 7.961, 25.233], [5.415, 2.35, 13.407], [1.068, 7.962, 23.709], [6.319, 7.96, 23.714], [3.732, 6.21, 24.809], [3.731, 2.712, 24.812], [4.881, 7.96, 25.237], [8.046, 6.272, 21.13], [3.732, 9.71, 24.811], [7.724, 2.711, 23.231], [7.688, 0.962, 25.184], [5.274, 7.792, 19.65], [10.641, 4.426, 19.612], [9.246, 6.362, 19.33], [2.46, 6.518, 17.616], [9.209, 4.764, 17.026], [8.585, 0.493, 16.529], [7.655, 0.263, 14.481], [1.262, 4.251, 17.592], [10.725, 0.974, 14.237], [4.092, 0.432, 18.256], [4.821, 5.75, 10.665], [2.892, 10.329, 16.046], [9.226, 2.68, 19.212], [10.567, 0.94, 19.688], [4.105, 1.288, 14.597], [2.781, 2.171, 17.605], [7.847, 2.718, 17.558], [7.971, 2.574, 13.816], [7.835, 6.371, 17.603], [0.714, 1.126, 16.978], [0.712, 7.941, 17.707], [4.365, 5.87, 13.255], [10.298, 9.375, 16.227], [1.452, 6.287, 19.582], [10.878, 9.264, 12.936], [2.97, 10.045, 13.476], [2.598, 6.33, 14.297], [9.075, 9.659, 19.235], [9.091, 4.478, 21.224], [9.85, 2.594, 12.621], [4.072, 5.995, 19.439]]}, "notes_on_the_results": {"known_limit": "Where our DFT code holds a lanthanide's 4f shell in the core, it uses pslibrary's PAW files with an added f projector. That projector was set by agreement with VASP, so a repeat in VASP isn't wholly independent. "}, "run_times": ["melt and quench of 2 cells with the learned potential PET-MAD, 64 runs (174 atoms): 2,765 to 5,926 s each on 4 vCPUs (AMD EPYC, Intel Xeon).", "r²SCAN relaxation in our DFT code, 128 runs (174 atoms): 174 to 1,104 s each on 16 vCPUs (AMD EPYC, Intel Xeon).", "HSE06 single point in our DFT code, 4 runs (174 atoms): 585 to 1,023 s each on 16 vCPUs (AMD EPYC, Intel Xeon)."]}